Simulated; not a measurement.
{"title": "HF breaking the Ge–O back bond of (*O)₂GeF₂, on α-cristobalite SiO₂(101) with 4.9 single silanols per nm² (after 1 HF)", "sort": "cleavage of a back bond", "process": "chemical etching, by neutral molecules or atoms in a vacuum, with no ions, light or solvent", "equation": "(*O)₂GeF₂ + HF(g) → (*O)GeF₃ + *OH", "notation": "A star marks an atom that is bound to the rest of the solid, a dot a dangling bond, and (g) one molecule or atom in the gas.", "surface": "α-cristobalite SiO₂(101) with 4.9 single silanols per nm². Ge took the place of the reacting Si atom. On the reacting Ge atom, F took the place of OH. The surface had already been through (*O)₃GeF + HF(g) → (*O)₂GeF₂ + *OH. Each earlier step gave the lowest such product that a search found, whatever its barrier.", "molecules": ["HF, hydrogen fluoride"], "series": [{"series": "A molecule breaks one of a surface atom's bonds (the proton's relay: none; the surface: α-cristobalite SiO₂(101) with 4.9 single silanols per nm²; the site: 1; the bond: to *O (a back bond); the atom's end groups: F₂; the atom's bonds to the solid: 2; the earlier steps: 1 × HF; the reacting element: Ge)", "what_changes": "the etchant", "here": "HF"}, {"series": "A molecule breaks one of a surface atom's bonds (the etchant: HF; the surface: α-cristobalite SiO₂(101) with 4.9 single silanols per nm²; the site: 1; the bond: to *O (a back bond); the atom's end groups: F₂; the atom's bonds to the solid: 2; the earlier steps: 1 × HF; the reacting element: Ge)", "what_changes": "the proton's relay", "here": "none"}, {"series": "A molecule breaks one of a surface atom's bonds (the etchant: HF; the proton's relay: none; the surface: α-cristobalite SiO₂(101) with 4.9 single silanols per nm²; the site: 1; the bond: to *O (a back bond); the atom's end groups: F₂; the atom's bonds to the solid: 2; the earlier steps: 1 × HF)", "what_changes": "the reacting element", "here": "Ge"}, {"series": "A molecule breaks one of a surface atom's bonds (the etchant: HF; the proton's relay: none; the surface: α-cristobalite SiO₂(101) with 4.9 single silanols per nm²; the site: 1; the atom's end groups at first: F; the reacting element: Ge; the kind of bond: one to the solid; the earlier steps' gas: HF)", "what_changes": "the number of earlier steps on that atom", "here": "1, (*O)₂GeF₂, bond to *O (a back bond)"}], "method": {"slab": "The slab was cut from the bulk crystal, with two sheets of tetrahedra. Its lowest layers are held at the bulk's places, and their cut bonds are capped with H. Its top was annealed with the learned potential PET-MAD-S 1.6, and r²SCAN+rVV10 then chose among several forms. For this record DFT relaxed all but the 40 held atoms of the slab's 113 (GeSi₃₁H₁₆O₆₃F₂), in a periodic cell of 12.86 by 12.86 Å at 99° (1.63 nm²) that is 25 Å high. The cell's sides and the held atoms' places were set beforehand, with our DFT code, another plane-wave PAW code.", "dft": "Plane-wave PAW DFT in VASP 6.6.1, with a cutoff of 500 eV, the Γ point alone, Gaussian smearing of 0.01 eV and a dipole correction. Each gas is one molecule in a box, at the same cutoff. The PAW datasets are VASP's F_GW_new, Ge_d, H_GW, O_GW_new and Si, whose projectors are applied in real space on slabs. Structures were converged on r²SCAN+rVV10's own forces, to 0.03 eV/Å unless a doubt says otherwise, by our optimiser, in which a learned potential only chooses the next point. Each energy is then a single point from a fresh start, with its total moment held at a whole number. Where a closed shell on a slab had orbitals that polarise easily, or a narrow gap, a start with opposed moments was tried too, and a triplet if that won, if the gap was narrow or, in r²SCAN+rVV10, if one atom had filled and empty levels close together. A molecule with a small gap was tried at other total moments. Other methods began from r²SCAN+rVV10's moments, and on a slab kept an open shell's total. The lowest state is given, and that search can miss a lower one. The values in HSE06-D3(BJ), rev-vdW-DF2 and RPBE are such single points on r²SCAN+rVV10's structures, and not those methods' own minima or saddles. RPBE has no dispersion term, so can put a state that dispersion binds, as it does a large adsorbed molecule, far too high. Short launches in RPBE start each run, seed its spins, and print the charges of r²SCAN+rVV10's orbitals, which they then hold still. Their energies and forces, of which VASP can warn, aren't used. HSE06's exact exchange is on VASP's coarser grid (PRECFOCK = Fast), which by an estimate puts about 1% of such cases off by 0.02 to 0.05 eV, or over 10% of a small value.", "search": "Paths were searched with the potential PET-MAD (PET-MAD-S 1.6, learned from r²SCAN without spin), with D3(BJ) added. From 2 choices of reacting atoms it relaxed 203 poses with the bonds half made, tried to climb from 29 of them to saddles, and drove the bonds from 16 other starts, and found 44 paths, repeats included. 5 of the lowest paths were then tried in DFT. The record gives one that runs downhill from the gas if there is one, and otherwise the lowest, preferring those without side reactions. Each saddle has a negative curvature in DFT, and was followed down on both sides. A lower path, or another reaction altogether, may exist. Any barrier between the gas and the path's start wasn't searched for in DFT. Beside those counts, a second search from 35 new starts, with another learned potential, offered DFT two further paths. The path that is given came from it. The lowest product was also sought by a second search, from new starts.", "clusters": "A value “on a cluster” is the slab's in HSE06-D3(BJ), plus the named method's less HSE06-D3(BJ)'s on H13F3GeO4Si3, which is cut from each structure around the reacting atoms, with H on its 10 cut bonds. A gas is its own cluster. Those runs are PySCF's, all-electron and scalar-relativistic (X2C), with density fitting and no counterpoise correction. The functionals are in x2c-TZVPPall with added diffuse functions, and the VV10 and rVV10 terms are evaluated on densities that were converged without them. Whatever the cluster leaves out, such as most of a molecule's binding by dispersion, stays the hybrid's. As a test of the cut, the change from r²SCAN+rVV10 to HSE06-D3(BJ) in the barrier differs by 0.01 eV between cluster and slab, or 1% of that value. In six steps of deposition, ωB97M-V's values on a cluster lay a mean 0.07 eV (6%) from its values on the whole slab in our DFT code, mostly binding more, and 0.19 eV (25%) for one adsorption.", "zero_point_terms": "They are harmonic, from the vibrations of 8 atoms at and around the reacting bonds, with all the others held. DFT's are from central differences of 0.03 Å, which soften the turning of an X–H, so that a free H₂'s or HF's reads up to about 200i cm⁻¹. "}, "known_errors": ["Where 17 saddles from the same search were set against experiments, mostly for small molecules on silicon and metals, r²SCAN+rVV10's energy from the gas was off by 0.38 eV on average (70% of their mean size), and too low in 16. Against seven measured activation energies of eliminations from silanes, halodisilanes and germanes in the gas, r²SCAN+rVV10 with zero-point terms was off by 0.18 eV on average (8%), and missed our mark on the changes between like reactions (0.28 eV off, or about 100% of their mean size). On those molecules ωB97M-V (7%) and CCSD(T) (5%) met our marks. The highest step of one atom's removal didn't predict the measured activation energies of eight whole etches of Si and SiO₂, and missed our mark. Three of those, all by halogens or their atoms, had a stage for which no path to a stable product was found, and the other five were off by 0.8 eV on average (about 80%). These checks, and any counts of repeated searches, are from calculations in our DFT code, another code. The quickest 26 of 28 steps that were searched afresh in both codes had the same sort of outcome, though in one a search found only a part of the path. Their r²SCAN+rVV10 barriers and other energies differed by a mean 0.018 eV (under 2%), and by at most 0.05 eV but for two reaction energies (0.13 and 0.28 eV), whose searches probably found different products. The other 2 weren't compared.", "In a random 44 steps with a whole barrier, a harder search from another seed moved that by a mean 0.04 eV (3%), and lowered no highest saddle by over 0.05 eV, but in two it found only a barrier 0.3 or 0.5 eV (5 or 48%) higher. Of eight with a partial or stray path, it lowered one by 1.05 eV (75% of those barriers' mean). Of 11 with no barrier, it gave a saddle in one. ", "Energies are electronic ones, extrapolated to no smearing, with no zero-point, thermal or entropy terms and no spin–orbit coupling. They hold for this slab and coverage, and the slab's size wasn't varied for this case.", "A surface that earlier steps prepared may not be in its lowest form. "], "reacting_bonds": {"mechanism_searched": "The reacting Ge atom gains F, and the O atom from which it parts gains H.", "site_and_mechanism": "directly", "bonds_to_form": ["Ge81–F114", "O85–H115"], "bonds_to_break": ["F114–H115", "Ge81–O85"]}, "outcome": "Two saddles were found on the path.", "values": [{"quantity": "barrier", "definition": "The energy of saddle 1 less that of the adsorbed complex. It's the path's largest rise from a minimum to a later saddle. The path itself starts 0.27 eV above the latter, and no barrier between those two was calculated.", "eV": {"r²SCAN+rVV10": 0.81, "HSE06-D3(BJ)": 0.97, "rev-vdW-DF2": 0.85, "RPBE": 1.0, "ωB97M-V on a cluster": 0.95}, "agreement": "The slab's 3 methods with dispersion span 0.16 eV, or 20% of r²SCAN+rVV10's value.", "zero_point_term_to_add_eV": {"r²SCAN+rVV10": -0.07}}, {"quantity": "saddle's energy from the gas", "definition": "The energy of saddle 1 less that of the reactants apart. It's negative where the saddle lies below the gas's level.", "eV": {"r²SCAN+rVV10": 0.11, "HSE06-D3(BJ)": 0.35, "rev-vdW-DF2": 0.22, "RPBE": 0.69, "ωB97M-V on a cluster": 0.35}, "agreement": "The slab's 3 methods with dispersion agree on the sign, and span 0.24 eV, or 218% of r²SCAN+rVV10's value. RPBE, without dispersion, has the same sign as r²SCAN+rVV10.", "zero_point_term_to_add_eV": {"r²SCAN+rVV10": 0.02}}, {"quantity": "reverse barrier", "definition": "The energy of saddle 1 less that of the path's end. It's the largest such rise on the way back from the path's end.", "eV": {"r²SCAN+rVV10": 0.49, "HSE06-D3(BJ)": 0.56, "rev-vdW-DF2": 0.5, "RPBE": 0.6, "ωB97M-V on a cluster": 0.57}, "agreement": "The slab's 3 methods with dispersion span 0.07 eV, or 14% of r²SCAN+rVV10's value.", "zero_point_term_to_add_eV": {"r²SCAN+rVV10": -0.09}}, {"quantity": "adsorption energy", "definition": "The energy of the adsorbed complex less that of the reactants apart. It's negative where the gas binds, before it reacts. Only places near the reacting sites were searched.", "eV": {"r²SCAN+rVV10": -0.71, "HSE06-D3(BJ)": -0.61, "rev-vdW-DF2": -0.63, "RPBE": -0.32, "ωB97M-V on a cluster": -0.6}, "agreement": "The slab's 3 methods with dispersion agree on the sign, and span 0.10 eV, or 14% of r²SCAN+rVV10's value. RPBE, without dispersion, has the same sign as r²SCAN+rVV10.", "zero_point_term_to_add_eV": {"r²SCAN+rVV10": 0.09}}, {"quantity": "reaction energy", "definition": "The energy of the path's end less that of the reactants apart. It's negative where the step releases energy. The product is the minimum in which this path ends, and may not be the lowest.", "eV": {"r²SCAN+rVV10": -0.38, "HSE06-D3(BJ)": -0.21, "rev-vdW-DF2": -0.27, "RPBE": 0.09, "ωB97M-V on a cluster": -0.22}, "agreement": "The slab's 3 methods with dispersion agree on the sign, and span 0.17 eV, or 45% of r²SCAN+rVV10's value. RPBE, without dispersion, has the opposite sign to r²SCAN+rVV10.", "zero_point_term_to_add_eV": {"r²SCAN+rVV10": 0.11}}], "rate_constants": {"about": "log₁₀ of rates in s⁻¹ over one saddle at one site, by harmonic transition-state theory. Each takes its method's energies, and r²SCAN+rVV10's quantum vibrations of the atoms that the zero-point terms cover, with those under 50 cm⁻¹ raised to that. The spread is that of the methods with dispersion. It isn't the whole error, since tunnelling, other paths, anharmonic motion and the other atoms' entropy are left out. None is given where a barrier is too low for the theory, or from a molecule that the method binds by under 3kT. They haven't been checked against measurements, and aren't rates of growth or etching.", "tables": [{"of": "From the gas over saddle 1. It's for a free site and an ideal gas at 1 Torr, and holds while adsorbed molecules mostly desorb again. None is given where they would mostly fill the site.", "rates": [{"celsius": 25, "log10_per_second": {"r²SCAN+rVV10": null, "HSE06-D3(BJ)": -3.7, "rev-vdW-DF2": -1.5, "RPBE": -9.3, "ωB97M-V on a cluster": -3.6}}, {"celsius": 250, "log10_per_second": {"r²SCAN+rVV10": 1.1, "HSE06-D3(BJ)": -1.3, "rev-vdW-DF2": 0.0, "RPBE": -4.5, "ωB97M-V on a cluster": -1.2}, "spread_in_decades": 2.4}, {"celsius": 600, "log10_per_second": {"r²SCAN+rVV10": 1.5, "HSE06-D3(BJ)": 0.1, "rev-vdW-DF2": 0.8, "RPBE": -1.9, "ωB97M-V on a cluster": 0.1}, "spread_in_decades": 1.4}]}, {"of": "From the adsorbed complex over saddle 1. The molecule can desorb instead, so this doesn't rank gases by how readily they react.", "rates": [{"celsius": 25, "log10_per_second": {"r²SCAN+rVV10": -0.2, "HSE06-D3(BJ)": -2.8, "rev-vdW-DF2": -0.9, "RPBE": -3.5, "ωB97M-V on a cluster": -2.6}, "spread_in_decades": 2.6}, {"celsius": 250, "log10_per_second": {"r²SCAN+rVV10": 5.1, "HSE06-D3(BJ)": 3.6, "rev-vdW-DF2": 4.7, "RPBE": 3.3, "ωB97M-V on a cluster": 3.8}, "spread_in_decades": 1.5}, {"celsius": 600, "log10_per_second": {"r²SCAN+rVV10": 7.9, "HSE06-D3(BJ)": 7.1, "rev-vdW-DF2": 7.7, "RPBE": 6.8, "ωB97M-V on a cluster": 7.1}, "spread_in_decades": 0.8}]}, {"of": "Backwards from the path's end over saddle 1.", "rates": [{"celsius": 25, "log10_per_second": {"r²SCAN+rVV10": 5.8, "HSE06-D3(BJ)": 4.5, "rev-vdW-DF2": 5.6, "RPBE": 3.9, "ωB97M-V on a cluster": 4.3}, "spread_in_decades": 1.5}, {"celsius": 250, "log10_per_second": {"r²SCAN+rVV10": 8.7, "HSE06-D3(BJ)": 7.9, "rev-vdW-DF2": 8.5, "RPBE": 7.6, "ωB97M-V on a cluster": 7.8}, "spread_in_decades": 0.9}, {"celsius": 600, "log10_per_second": {"r²SCAN+rVV10": 10.2, "HSE06-D3(BJ)": 9.7, "rev-vdW-DF2": 10.1, "RPBE": 9.5, "ωB97M-V on a cluster": 9.7}, "spread_in_decades": 0.5}]}]}, "notes": ["A separate search over sites and conformers found no product of this equation alone that lies more than 0.05 eV below this path's."], "states": {"about": "All of these are r²SCAN+rVV10's, unless a key names another method. An atom's number is its place in the cell, and a bonded neighbour is any atom within about 1.3 times the sum of the covalent radii, which at a saddle can be a mere contact. Energies count from the surface before the step, with any arriving gas far away. An imaginary wavenumber is from DFT's curvature along a direction that the optimiser's model gave, so its size is roughly a lower limit. Stiff vibrations are the harmonic ones above 1300 cm⁻¹, of the atoms around the reacting bonds alone. A slab's gap and edges are those of the whole thin slab at its k-points, surface states and underside included, so they aren't the material's own. Where a molecule has no bound empty level, its LUMO is a state of its box. The dipole is the whole cell's, and is positive where its positive end is on top. Bader's charges are from VASP's smooth valence density, in basins that critic2 found, and in tests lay up to 0.23 e from those of our DFT code (about 6% of Si's, and 10% of H's). ", "in_order": [{"state": "the surface before the step", "is": "a minimum", "lengths_Å": {"Ge81–O85": 1.72}, "bonded_neighbours_Å": {"Ge81": "F112 1.72, F111 1.72, O85 1.72, O78 1.73", "O85": "Si61 1.61, Ge81 1.72"}, "bader_charges_e": {"Ge81": 2.66, "O85": -1.45}, "gap_eV": {"r²SCAN+rVV10": 6.22, "HSE06-D3(BJ)": 7.48}, "band_edges_from_the_vacuum_eV": {"r²SCAN+rVV10": {"highest_filled": -8.33, "lowest_empty": -2.11}, "HSE06-D3(BJ)": {"highest_filled": -9.28, "lowest_empty": -1.8}}, "dipole_e_Å": -0.32, "angles_deg": {"Ge81–O85–Si61": 150}}, {"state": "the arriving gas", "is": "a molecule of HF", "lengths_Å": {"F114–H115": 0.92}, "stiff_vibrations_per_cm": [4055], "bonded_neighbours_Å": {"F114": "H115 0.92", "H115": "F114 0.92"}, "bader_charges_e": {"F114": -0.77, "H115": 0.77}, "homo_lumo_gap_eV": {"r²SCAN+rVV10": 9.72, "HSE06-D3(BJ)": 10.73}}, {"state": "the adsorbed complex", "is": "a minimum off the path, the lowest that was found with the gas whole, which may lie at another site", "energy_eV": -0.71, "lengths_Å": {"F114–H115": 0.95, "H115–F111": 1.55, "F114–H108": 1.69}, "stiff_vibrations_per_cm": [3413], "bonded_neighbours_Å": {"H108": "O105 0.98", "F111": "Ge81 1.77", "F114": "H115 0.95", "H115": "F114 0.95"}, "bader_charges_e": {"H108": 0.71, "F111": -0.73, "F114": -0.8, "H115": 0.79, "sum over the atoms from the gas": -0.01}, "gap_eV": {"r²SCAN+rVV10": 5.97, "HSE06-D3(BJ)": 7.28}, "dipole_e_Å": -0.51}, {"state": "the path's start", "is": "a minimum", "energy_eV": -0.44, "lengths_Å": {"Ge81–F114": 3.74, "O85–H115": 1.7, "F114–H115": 0.95, "Ge81–O85": 1.77}}, {"state": "saddle 1", "is": "a saddle", "energy_eV": 0.11, "lengths_Å": {"Ge81–F114": 1.99, "O85–H115": 1.26, "F114–H115": 1.12, "Ge81–O85": 1.9}, "angles_deg": {"H115–F114–Ge81": 77, "O85–Ge81–F114": 69, "F114–H115–O85": 136, "Ge81–O85–H115": 78}, "imaginary_wavenumber_per_cm": 548, "stiff_vibrations_per_cm": [1906], "bonded_neighbours_Å": {"Ge81": "F111 1.73, F112 1.74, F114 1.99, O78 1.75, O85 1.90, O57 2.21", "O85": "H115 1.26, Si61 1.63, Ge81 1.90", "F114": "H115 1.12, Ge81 1.99", "H115": "F114 1.12, O85 1.26"}, "bader_charges_e": {"Ge81": 2.68, "O85": -1.44, "F114": -0.73, "H115": 0.7, "sum over the atoms from the gas": -0.03}, "gap_eV": {"r²SCAN+rVV10": 5.93, "HSE06-D3(BJ)": 7.22}, "dipole_e_Å": -0.42}, {"state": "intermediate 1", "is": "a minimum", "energy_eV": -0.38, "lengths_Å": {"Ge81–F114": 1.76, "O85–H115": 0.97, "F114–H115": 1.96, "Ge81–O85": 2.1}}, {"state": "saddle 2", "is": "a saddle", "energy_eV": -0.15, "lengths_Å": {"Ge81–F114": 1.72, "O85–H115": 0.97, "F114–H115": 1.79, "Ge81–O85": 2.92}, "angles_deg": {"H115–F114–Ge81": 104, "O85–Ge81–F114": 58, "F114–H115–O85": 126, "Ge81–O85–H115": 72}, "stiff_vibrations_per_cm": [3734], "bonded_neighbours_Å": {"Ge81": "F112 1.70, F114 1.72, F111 1.73, O78 1.73", "O85": "H115 0.97, Si61 1.61", "F114": "Ge81 1.72", "H115": "O85 0.97"}, "bader_charges_e": {"Ge81": 2.65, "O85": -1.48, "F114": -0.69, "H115": 0.69, "sum over the atoms from the gas": -0.01}, "gap_eV": {"r²SCAN+rVV10": 5.67, "HSE06-D3(BJ)": 7.02}, "dipole_e_Å": -0.22}, {"state": "the path's end", "is": "a minimum", "energy_eV": -0.38, "lengths_Å": {"Ge81–F114": 1.74, "O85–H115": 0.97, "F114–H115": 1.73, "Ge81–O85": 3.38}, "stiff_vibrations_per_cm": [3678], "bonded_neighbours_Å": {"Ge81": "F112 1.70, F111 1.74, F114 1.74, O78 1.73, O98 2.24", "O85": "H115 0.97, Si61 1.61", "F114": "Ge81 1.74", "H115": "O85 0.97"}, "bader_charges_e": {"Ge81": 2.66, "O85": -1.5, "F114": -0.72, "H115": 0.72, "sum over the atoms from the gas": 0.0}, "gap_eV": {"r²SCAN+rVV10": 5.44, "HSE06-D3(BJ)": 6.74}, "dipole_e_Å": -0.08, "other_bonds_since_the_reactants": "Ge81–O98 formed"}]}, "structures": {"about": "Positions in Å of the reacting groups and the atoms that hold them, with the vacuum along +z. The minima and saddles are r²SCAN+rVV10's. The slab is periodic in its plane, so two bonded atoms may be printed a cell apart.", "the path's start": "O57 5.39 11.42 11.43; Si61 7.43 14.07 11.79; O78 3.70 13.30 12.44; Ge81 5.01 12.58 13.30; O85 6.58 13.33 12.97; O98 1.44 11.30 13.86; F111 4.75 13.30 14.85; F112 5.00 10.95 13.84; F114 8.24 13.33 15.01; H115 7.56 13.32 14.36", "saddle 1": "O57 5.44 11.39 11.60; Si61 7.44 14.14 11.85; O78 3.81 13.44 12.35; Ge81 4.88 12.54 13.40; O85 6.50 13.44 12.98; O98 1.20 11.11 13.95; F111 4.55 13.41 14.86; F112 3.98 11.09 13.75; F114 6.42 11.66 14.30; H115 6.90 12.52 13.75", "saddle 2": "O57 5.28 11.26 11.64; Si61 7.49 14.27 11.81; O78 3.62 13.12 12.49; Ge81 4.20 12.06 13.72; O85 6.41 13.78 12.91; O98 1.14 11.30 13.78; F111 3.39 12.77 15.07; F112 3.72 10.43 13.74; F114 5.77 11.90 14.41; H115 6.73 13.19 13.61", "the path's end": "O57 5.10 11.08 11.58; Si61 7.41 14.11 11.85; O78 3.35 13.06 12.59; Ge81 3.42 12.33 14.15; O85 6.31 13.28 12.69; O98 1.46 11.34 13.68; F111 2.37 13.01 15.36; F112 3.86 10.71 14.47; F114 4.84 13.10 14.80; H115 6.07 13.41 13.62"}, "run_times": ["search for the lowest product with the learned potential PET-MAD and D3(BJ), 2 runs (113 to 115 atoms): 636 to 839 s each on 16 vCPUs (AMD EPYC).", "relaxations with the learned potential PET-MAD and D3(BJ) (113 atoms): 394 s on 8 vCPUs (AMD EPYC).", "search for the step's paths with the learned potential PET-MAD and D3(BJ) (115 atoms): 3,624 s on 16 vCPUs (AMD EPYC).", "starts for a second search with the learned potential PET-MAD and D3(BJ) (115 atoms): 420 s on 8 vCPUs (AMD EPYC).", "searches for saddles and their ends with a learned potential, and not DFT (115 atoms): 19 s on one shared H100.", "single points on a second search's paths with the learned potential PET-MAD and D3(BJ) (115 atoms): 209 s on 4 vCPUs (AMD EPYC).", "first guesses at the step's saddles with the learned potential PET-MAD and D3(BJ) (115 atoms): 454 s on 16 vCPUs (AMD EPYC).", "relaxations with a learned potential, and not DFT (115 atoms): 62 s on one shared H100.", "checks of the proposed structures with the learned potential PET-MAD and D3(BJ) (115 atoms): 26 s on 8 vCPUs (AMD EPYC).", "single points of a molecule or a capped cluster in HSE06-D3(BJ), ωB97M-V, r²SCAN+rVV10, in a triple-zeta basis, in PySCF, 5 runs (22 to 24 atoms): 167 to 207 s each on 16 vCPUs (Intel Xeon).", "single points of a molecule or a capped cluster in HSE06-D3(BJ), ωB97M-V, r²SCAN+rVV10, in a triple-zeta basis, in PySCF (2 atoms): 10 s on 8 vCPUs (AMD EPYC)."]}